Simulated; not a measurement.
{"formula": "CaTeO3", "space_group": "P2_1", "property": "spontaneous polarisation and its reversal", "method": {"name": "r²SCAN, by the Berry phase along a path from a relaxed non-polar structure, at 0 K", "program": "The DFT code, with our own scripts for that structure, the path, the branch and the barrier", "known_error": "In our tests on 22 ferroelectric phases, the polarisation at 0 K was typically 28% from the one measured at finite temperature and usually too high, by half or more in all five with barriers under 5 meV per atom. At worst it was 6.6 times the measured one in SrBi₂Ta₂O₉ and 3.5 times in Sn₂P₂S₆, or 1.9 and 2.3 times other published values, which we took up only after seeing those misses. No measurement tests the barrier or the field."}, "notes": ["The polarisation is the change from the reference, a non-polar structure halfway to the reversed crystal, on the one branch that the Berry phase follows over 7 points of a path from there to the crystal, which are interpolated and not relaxed. It is the charge that this route carries, and one that moves other atoms, or turns whole molecules, can give another size or the opposite sign.", "The reference was relaxed with its symmetry held, and is given with its own axes, origin and order of sites.", "The shifts of the crystal's sites run from the reference to the crystal, and are measured from the mean of the O atoms.", "The reference is the top of the path. Another route could be easier.", "The ideal field comes from the path's steepest slope of the energy against the polarisation, with the whole crystal turning over at once. Real crystals switch at far lower fields, by moving the walls between domains, if they don't break down first.", "Of four far references that were found, DFT was given only the one that a learned potential, PET-OMat, chose after relaxing each itself. No value here is the potential's.", "References were sought only in the crystal's primitive cell. An antipolar order that needs a larger cell wasn't tried, and could lie far lower, even below the crystal.", "The values leave out spin–orbit coupling.", "The remaining notes are on the crystal's structure and ground state.", "A real form can lie above another if it is made at high pressure or temperature. DFT can also misrank two forms, as r²SCAN puts rutile above anatase, and hcp Co above bcc.", "The gap in r²SCAN is typically 20 to 30% too narrow, by our tests."], "caution": "Some of these results are doubtful; see the notes after them.", "values": {"spontaneous_polarisation_μC_per_cm2": 14.7, "switching_barrier_upper_bound_meV_per_atom": 16.3, "polar_well_depth_upper_bound_meV_per_atom": 16.3, "ideal_switching_field_upper_bound_MV_per_cm": 15.9, "its_components_along_the_axes_μC_per_cm2": {"b": 14.7}, "quanta_between_branches_μC_per_cm2": {"b": 17.7}, "shifts_along_the_polarisation_Å": {"Ca1": 0.43, "Ca2": 0.02, "Ca3": 0.34, "Te1": 0.39, "Te2": -0.1, "Te3": -0.01, "O1": -0.16, "O2": 0.26, "O3": 0.37, "O4": -0.07, "O5": -0.09, "O6": 0.4, "O7": 0.2, "O8": -0.27, "O9": -0.63}, "reference_band_gap_eV": 3.9, "reference_energy_above_the_crystal_meV_per_atom": 16.3, "reference_structure": {"space_group": "P2_1/m", "cell": {"a": 8.694, "b": 5.749, "c": 11.336, "beta": 109.93}, "sites": [["Ca", "2e", 0.0025, 0.25, 0.1329], ["Ca", "2e", 0.0203, 0.25, 0.6148], ["Ca", "2e", 0.2799, 0.25, 0.9431], ["Te", "2e", 0.3027, 0.25, 0.4716], ["Te", "2e", 0.6725, 0.25, 0.2424], ["Te", "2e", 0.7503, 0.25, 0.8355], ["O", "2e", 0.2434, 0.25, 0.2985], ["O", "2e", 0.5372, 0.25, 0.0758], ["O", "2e", 0.931, 0.25, 0.7861], ["O", "4f", 0.1738, 0.0159, 0.5023], ["O", "4f", 0.1735, 0.5123, 0.0462], ["O", "4f", 0.1875, 0.5141, 0.7738]]}}, "structure": {"cell": {"a": 8.517, "b": 5.684, "c": 11.34, "beta": 110.09}, "sites": [["Ca", "2a", 0.0021, 0, 0.132], ["Ca", "2a", 0.0216, 0.9279, 0.6171], ["Ca", "2a", 0.297, 0.9829, 0.9474], ["Te", "2a", 0.2542, 0.4926, 0.1704], ["Te", "2a", 0.3069, 0.9059, 0.4728], ["Te", "2a", 0.3304, 0.4217, 0.7529], ["O", "2a", 0.0749, 0.395, 0.217], ["O", "2a", 0.1527, 0.2334, 0.7575], ["O", "2a", 0.1531, 0.726, 0.0513], ["O", "2a", 0.1719, 0.1454, 0.4952], ["O", "2a", 0.1821, 0.6733, 0.5157], ["O", "2a", 0.2061, 0.2572, 0.0474], ["O", "2a", 0.2372, 0.6952, 0.7944], ["O", "2a", 0.2397, 0.8764, 0.2997], ["O", "2a", 0.4701, 0.3127, 0.9104]], "relaxed_in": "r²SCAN", "starting_structure": "a calculated one from the Materials Project"}, "ground_state": {"method": "r²SCAN", "program": "dft", "energy_above_hull_meV_per_atom": 16, "magnetic_order": "none"}, "notes_on_the_results": {"notes": ["The path has a gap at every point that was calculated.", "The search went on to far references, which take a large shear, or a shift of over 1.2 Å for some atom or 0.56 Å as a root mean square. Their paths' values are printed only for comparison, since a real crystal may well not switch by so long a route.", "A far one, in space group C222_1, lies 399 meV per atom above the crystal. Its unrelaxed path's barrier is 399 meV per atom, and it carries 20.6 μC/cm².", "The remaining notes are on the crystal's structure and ground state.", "The crystal lies 16 meV per atom above another structure of this formula, in space group P4_3."]}, "run_times": {"this_property": ["r²SCAN relaxation, 3 runs (30 atoms): from 11 s (18 k-points, 2 steps) to 33 s (24 k-points, 14 steps) on 16 vCPUs (AMD EPYC), summing to 63 s.", "r²SCAN single point, 2 runs (30 atoms, 80 k-points): 23 to 24 s each on 16 vCPUs (AMD EPYC).", "r²SCAN single point with band energies, 4 runs (30 atoms): from 13 s (24 k-points, bands at 15 k-points) to 23 s (24 k-points, bands at 60 k-points) on 16 vCPUs (AMD EPYC), summing to 75 s.", "r²SCAN single point with band energies (30 atoms, 18 k-points, bands at 9 k-points): 40 s on 4 vCPUs (AMD EPYC).", "r²SCAN single point with Berry-phase polarisation, 18 runs (30 atoms): from 13 s (45 k-points) to 32 s (80 k-points) on 16 vCPUs (AMD EPYC), summing to 6.8 min.", "The learned potential PET-OMat, screening of polarisation-switching paths (30 atoms, 4 paths): 42 s on 4 vCPUs (AMD EPYC).", "Together these used 2.7 vCPU-hours."]}}